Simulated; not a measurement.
{"formula": "Ni6ZnAl3", "space_group": "P2_1/m", "property": "Bader charges", "method": {"name": "r²SCAN, with Bader's analysis of the density", "program": "our DFT code", "known_error": "In our tests on over 100 crystals, our DFT code's and VASP's mean charges of an element differed by 0.01 e in the median, and by about 0.3 e at most, in perchlorates, where our DFT code's match a calculation with all the electrons."}, "notes": ["Sites are numbered by element in the order of the structure's list, and are given only where an element's atoms differ by 0.05 e or more.", "A Bader charge is not an oxidation state: in a salt it's usually smaller, and in an alloy it also counts how the atoms share the space.", "Our own script averages the atoms' charges, and gives any maximum of the density on a bond between two like atoms of a non-metal or metalloid to those atoms.", "Electrons between the atoms, as in an electride, count as an atom's unless the density has a maximum there."], "values": {"mean_charges_e": {"Ni": -0.98, "Zn": 0.15, "Al": 1.92}, "charges_of_unlike_sites_e": {"Ni1": -1.43, "Ni2": -1.0, "Ni3": -0.4, "Ni4": -0.95, "Ni5": -0.96, "Ni6": -1.16}, "mean_basin_volumes_Å3": {"Ni": 14.4, "Zn": 11.2, "Al": 5.6}}, "structure": {"cell": {"a": 6.77, "b": 4.107, "c": 8.774, "beta": 110.69}, "sites": [["Ni", "2e", 0.0441, 0.25, 0.4187], ["Ni", "2e", 0.2418, 0.25, 0.0126], ["Ni", "2e", 0.3459, 0.25, 0.3176], ["Ni", "2e", 0.4397, 0.25, 0.6223], ["Ni", "2e", 0.6484, 0.25, 0.2136], ["Ni", "2e", 0.8382, 0.25, 0.812], ["Zn", "2e", 0.5454, 0.25, 0.9139], ["Al", "2e", 0.1413, 0.25, 0.713], ["Al", "2e", 0.7249, 0.25, 0.511], ["Al", "2e", 0.9571, 0.25, 0.1159]], "relaxed_in": "r²SCAN", "starting_structure": "a calculated one from the Alexandria database"}, "ground_state": {"method": "r²SCAN", "program": "our DFT code", "energy_above_hull_meV_per_atom": 36, "magnetic_order": "none"}, "run_times": {"this_property": ["Our DFT code, r²SCAN single point with Bader charges (20 atoms, 378 k-points): 62 s on 16 vCPUs (Intel Xeon)."]}}